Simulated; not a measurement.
{"formula": "Gd2Ge2O7", "space_group": "C2/m", "property": "magnetic ground state among collinear orders", "method": {"name": "r²SCAN", "program": "dft", "known_error": "On compounds whose moments are Gd's in our tests, it told rightly whether a magnet has a net moment or is an antiferromagnet in 74 of 88, and gave a net moment to 14 of the 68 antiferromagnets. Its competing phases and elements may have used one too. Put on one zero, their energies agreed within 0.13 meV per atom in nine of ten, but about one magnetic run in fifty ended in another state."}, "notes": ["The moments are spins alone, and a site's is that within a sphere whose radius is about 0.4 of its atom's shortest bond.", "The gap in r²SCAN is typically 20 to 30% too narrow, by our tests."], "caution": "Some of these results are doubtful; see the notes after them.", "values": {"magnetic_order": "antiferromagnetic", "kind_of_order_is_decided_in_this_method": true, "net_moment_μB_per_formula_unit": 0.0, "site_moments_μB": {"Gd": [6.86, -6.86]}, "list_of_orders": [{"order": "spins opposed in all of the Gd–Gd pairs at 3.62 Å, all at 3.70 Å and all at 4.97 Å", "energy_meV_per_magnetic_atom": -2.3}, {"order": "the ground state's order (spins opposed in all of the Gd–Gd pairs at 3.62 Å, all at 3.70 Å and none at 4.97 Å)", "energy_meV_per_magnetic_atom": -2.3}, {"order": "spins opposed in all of the Gd–Gd pairs at 3.62 Å, half at 3.70 Å and all at 4.97 Å", "energy_meV_per_magnetic_atom": -1.5}, {"order": "spins opposed in all of the Gd–Gd pairs at 3.62 Å, half at 3.70 Å and none at 4.97 Å", "energy_meV_per_magnetic_atom": -1.5}, {"order": "parallel spins", "energy_meV_per_magnetic_atom": 0}]}, "structure": {"cell": {"a": 7.114, "b": 9.245, "c": 4.968, "beta": 101.85}, "sites": [["Gd", "4g", 0, 0.3043, 0], ["Ge", "4i", 0.2268, 0, 0.4124], ["O", "2c", 0, 0, 0.5], ["O", "4i", 0.3937, 0, 0.7232], ["O", "8j", 0.2405, 0.1559, 0.2171]], "relaxed_in": "r²SCAN", "starting_structure": "a calculated one from the Alexandria database"}, "ground_state": {"method": "r²SCAN", "program": "dft", "energy_above_hull_meV_per_atom": 18}, "notes_on_the_results": {"notes": ["By their coarse meshes of k-points, the list's energies can be several meV off.", "The crystal lies 18 meV per atom above another structure of this formula, one from OQMD in space group P4_12_12.", "Another structure of this formula, a measured one (COD 1528084) in space group P1, lies 11 meV per atom below the crystal.", "Spins are opposed in all of the Gd–Gd pairs at 3.62 Å and in all at 3.70 Å. The spins form alternating (110) layers, 2.2 to 3.4 Å apart.", "This is the lowest state found from 12 collinear starts. The list's distances and energies, per Gd, are from rougher runs with fewer k-points, on the structure relaxed from parallel spins. With the full k-points, and relaxed only where that promised a gain, this state lies 2.3 meV per Gd below parallel spins. Relaxing this order promised next to no gain, so its structure is the one to which the parallel start relaxed. The list leaves out further states, from −1.4 up."]}}